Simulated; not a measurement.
{"formula": "LaCuSnSe3", "space_group": "Cmcm", "property": "Mössbauer parameters", "of": {"nucleus": "119Sn"}, "method": {"name": "r²SCAN+rVV10", "program": "dft", "known_error": "In our tests its isomer shifts missed 27 measured ones by 0.12 mm/s on average, and its splittings were typically a quarter off, and too large for tin(II)."}, "notes": ["The parameters are for atoms at rest. Velocities are for the γ ray of 23.87 keV. The splitting has the sign of eQVzz, for the excited level's tabulated quadrupole moment Q of −132 mb (Stone, IAEA, INDC(NDS)-0833, 2021).", "The isomer shift is against CaSnO₃ or SnO₂, from the density at the nucleus by a straight line that is fitted to the measured shifts of 27 sites. How well it ranks similar crystals hasn't been tested.", "Spin–orbit coupling is left out, which can move the gradients at and beside Sn. In our tests it moved some heavy elements' by next to nothing, and Bi's in Bi₂Se₃ by over half.", "The remaining notes are on the crystal's structure and ground state.", "r²SCAN+rVV10 puts Cu's and Ag's filled d levels too high, so such a compound's gap is typically 0.6 to 1.1 eV too narrow, and can close."], "structure": {"cell": {"a": 4.105, "b": 13.29, "c": 11.143}, "sites": [["La", "4a", 0, 0, 0], ["Cu", "4c", 0, 0.4698, 0.25], ["Sn", "4c", 0, 0.7618, 0.25], ["Se", "4c", 0, 0.0801, 0.25], ["Se", "8f", 0, 0.3519, 0.0815]], "relaxed_in": "r²SCAN+rVV10", "starting_structure": "a calculated one from the Open Quantum Materials Database"}, "values": {"sites": {"Sn": {"isomer_shift_mm_per_s": 3.92, "quadrupole_splitting_mm_per_s": 0.31, "Vzz_1e21_V_per_m2": -3.64, "asymmetry": 0.27, "Vzz_axis": "along a"}}}, "ground_state": {"method": "r²SCAN+rVV10", "program": "dft", "energy_above_hull_meV_per_atom": 103, "magnetic_order": "none"}, "notes_on_the_results": {"notes": ["By Löwdin's projections, Sn's valence shell holds 1.93 s and 1.58 p electrons, of which the p orbital along the axis of Vzz holds 0.55 electrons, and the two across it 0.51 each on average. These counts move charge from anions to cations, so they compare only between sites with like neighbours, and to about 0.03 electron. In our tests an imbalance of under 0.2 electron followed the gradient poorly. In a few test crystals an s electron was worth about +3.6 mm/s of shift, and a p electron −0.4."]}, "run_times": {"this_property": ["r²SCAN+rVV10 single point with electric field gradients (12 atoms, 144 k-points): 47 s on 4 vCPUs (Intel Xeon).", "r²SCAN+rVV10 single point (12 atoms, 144 k-points): 70 s on 4 vCPUs (Intel Xeon).", "Together these used 7.8 vCPU-minutes."]}}